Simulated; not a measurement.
{"formula": "CdSe", "space_group": "F-43m", "property": "band gap's change with temperature", "method": {"name": "the non-adiabatic theory of Allen, Heine and Cardona, with r²SCAN's electrons and harmonic phonons from displaced atoms in a supercell, and a learned potential's thermal expansion", "program": "VASP 6.6.1, with our DFT code for the Born charges, the electronic permittivity and the expansion's effect on the gap; UPET 0.3.1 for the learned potentials; phonopy 4.13.0 to test the phonons; and our own scripts for the force constants, the longest polar waves, Fröhlich's estimate and the expansion", "known_error": "In our tests on tetrahedral group IV, III–V and II–VI semiconductors, 12 slopes near 300 K were typically 12% off measurement, mostly too gentle, and 15 zero-point shifts 40% off (most against the values in Miglio et al., arXiv:2011.12765), mostly too large in size, but other crystals may err far more: in LiH the method missed nearly all of the gap's measured fall from 0 to 300 K."}, "notes": ["Each shift, and each change of the cell, is from the static crystal, whose atoms are at rest. A band edge's shift is positive upward in energy. The edges' wave vectors are the ground state's, and a real or warm crystal may order its valleys otherwise. Excitons, spin–orbit coupling and the phonons' anharmonicity are left out.", "The thermal expansion is by the quasi-harmonic approximation to first order, in the learned potential PET-OMAD, on a structure that the potential relaxed and DFT didn't. Its strains are put on the cell that is given, and DFT gives their effect on the gap.", "Such potentials' expansions are typically 10 to 20% off measurement, and sometimes far more.", "The phonons were calculated in one supercell, of 54 atoms and with one wave vector for its electrons, and interpolated to a mesh of 26×26×26, with a correction for longer polar waves.", "The interpolation has the atoms' dipoles but not their quadrupoles, which overstates the piezoelectric coupling to sound, and can steepen the gap's fall by a few hundredths of a meV/K.", "The vibrations are calculated without rVV10, in the cell that was relaxed with it.", "Fröhlich's binding, αħω, is what the field of the polar phonons alone would give a carrier at its band edge, and is only for comparison. Its mass is the square of the mean of √m over directions and over the edge's bands, a polar phonon's energy from the edge.", "The gap at 300 K is the ground state's gap plus the shift, so it has that gap's error."], "caution": "The crystal's structure or ground state is in some doubt; see the notes after the results.", "structure": {"cell": {"a": 6.102}, "sites": [["Cd", "4a", 0, 0, 0], ["Se", "4c", 0.25, 0.25, 0.25]], "relaxed_in": "r²SCAN+rVV10", "starting_structure": "a calculated one from the Materials Project"}, "values": {"slope_at_300_K_meV_per_K": -0.37, "zero_point_shift_meV": -56, "shift_at_300_K_meV": -142, "change_from_0_to_300_K_meV": -86, "band_gap_at_300_K_in_r²SCAN+rVV10_eV": 0.88, "by_vibrations_at_a_fixed_lattice": {"slope_at_300_K_meV_per_K": -0.35, "zero_point_shift_meV": -49, "shift_at_300_K_meV": -134}, "by_thermal_expansion": {"slope_at_300_K_meV_per_K": -0.02, "zero_point_shift_meV": -7, "shift_at_300_K_meV": -8}, "valence_edge_at_a_fixed_lattice": {"at": "Γ", "slope_at_300_K_meV_per_K": 0.22, "zero_point_shift_meV": 31, "shift_at_300_K_meV": 83}, "conduction_edge_at_a_fixed_lattice": {"at": "Γ", "slope_at_300_K_meV_per_K": -0.13, "zero_point_shift_meV": -18, "shift_at_300_K_meV": -51}, "frohlich_coupling": {"hole": 0.98, "electron": 0.37}, "frohlich_binding_meV": {"hole": 25, "electron": 9}, "frohlich_mass_m_e": {"hole": 0.66, "electron": 0.095}, "mean_electronic_permittivity": 6.5, "mean_static_permittivity": 9.9, "mean_polar_phonon_meV": 26, "mean_phonon_meV": 15, "rms_displacement_along_one_axis_pm": {"Se": {"0 K": 4.7, "300 K": 14.8}, "Cd": {"0 K": 4.9, "300 K": 16.4}}, "volume_change_in_a_learned_potential_percent": {"0 K": 0.31, "300 K": 0.37}}, "measured": ["The measured band gap is 1.75 eV, at 10 K, on a film, taken here to be of the form with space group F-43m (Samarth et al., Applied Physics Letters, 1989).", "A measured gap includes the effects of vibrations and of spin–orbit coupling, which usually narrow it, and an optical one is lower again by the exciton's binding. Where the gap is indirect, a value that isn't said to be direct or indirect may be the lowest direct gap.", "Measured: band gap 1.7 eV (zincblende, 300 K).", "Measured: band gap 1.67 eV (zincblende).", "Measured on CdSe (P63mc): electronic permittivity 6.4.", "Measured on CdSe (P63mc): electronic permittivity 6.2.", "Measured on CdSe (phase not stated): electronic permittivity 6.2 (optical frequency).", "Measured on CdSe (P63mc): static permittivity 10.2 (300 K, for longitudinal acoustic mode).", "Measured on CdSe (P63mc): static permittivity 9.53 (single crystal, 300 K, component for shear acoustic mode).", "Measured on CdSe (P63mc): static permittivity 9.53 (300 K, for shear acoustic mode)."], "ground_state": {"method": "r²SCAN+rVV10", "program": "our DFT code", "energy_above_hull_meV_per_atom": 0, "band_gap_eV": 1.02, "magnetic_order": "none"}, "notes_on_the_results": {"notes": ["A second learned potential, PET-MAD, gives its own expansion, likewise of a structure that it relaxed, which moves the gap by −7 meV at 0 K and −9 meV at 300 K, with a slope of −0.022 meV/K.", "Halving that mesh moves the shifts at 0 and 300 K by 12 and 2 meV, and the slope by 0.04 meV/K.", "In VASP's runs for the vibrations, the gap between the wave vectors of the ground state's edges is 1.06 eV before any shift.", "The remaining notes are on the crystal's structure and ground state.", "At its size, the gap in r²SCAN+rVV10 is typically 20 to 40% too narrow, by our tests, and can be under half the real one."]}, "run_times": {"this_property": ["Our DFT code, r²SCAN single point (2 atoms, 7×7×7 k-mesh): 2 s on 4 vCPUs (AMD EPYC).", "Our DFT code, r²SCAN DFPT permittivity and Born charges with their ground state (2 atoms, 7×7×7 k-mesh, 10×10×10 k-mesh for the field's response in a reduced basis): 47 s on 4 vCPUs (AMD EPYC).", "The learned potential PET-OMAD, relaxation, and quasi-harmonic phonons in supercells (2-atom unit cell): 31 s on 4 vCPUs (AMD EPYC).", "Our DFT code, r²SCAN+rVV10 single point, 7 runs (2 atoms, 9×9×9 k-mesh): 2 to 5 s each on 4 vCPUs (AMD EPYC), summing to 25 s.", "Our DFT code, r²SCAN+rVV10 single point with band energies, 7 runs (2 atoms, 6×6×6 k-mesh, bands at 32 k-points): 3 to 4 s each on 4 vCPUs (AMD EPYC), summing to 22 s.", "The learned potential PET-MAD, relaxation, and quasi-harmonic phonons in supercells (2-atom unit cell): 44 s on 4 vCPUs (AMD EPYC)."]}}